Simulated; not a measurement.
{"formula": "TiGeSi", "space_group": "C2/c", "property": "pair of antisites", "of": {"defect": "Ge and Si on each other's sites", "charge": 0}, "method": {"name": "r²SCAN supercell, relaxed in a fixed cell", "program": "dft", "known_error": "It wasn't checked against measurement; in seven tests a larger cell changed it by up to 0.34 eV, and may change it by more where the two atoms aren't neighbours or leave their sites."}, "notes": ["Two nearby atoms of unlike elements, from among Ge, Si and Ti, were exchanged in a supercell of 48 atoms that repeats every 9.8 Å, and all atoms were relaxed in the fixed cell."], "caution": "Some of these results are doubtful; see the notes after them.", "values": {"energy_to_exchange_two_nearby_atoms_eV": -0.05}, "structure": {"cell": {"a": 4.901, "b": 8.438, "c": 4.963, "beta": 119.43}, "sites": [["Ti", "4e", 0, 0.1237, 0.25], ["Ge", "4e", 0, 0.7927, 0.25], ["Si", "4e", 0, 0.4634, 0.25]], "relaxed_in": "r²SCAN", "starting_structure": "an ordered model of a disordered alloy, made by putting other elements into a structure from the Materials Project or the Crystallography Open Database and relaxing it with the learned potential PET-OMat"}, "ground_state": {"method": "r²SCAN", "program": "dft", "energy_above_hull_meV_per_atom": 96, "magnetic_order": "none"}, "notes_on_the_results": {"notes": ["The cheapest pair is Ge–Si (2.84 Å), whose exchange takes −0.05 eV. Since that is below zero, the crystal is lower with some atoms exchanged than in this order.", "The mean distance to the atoms that were nearest to each site goes from 2.73 to 2.70 Å with Si on Ge's site (5 Ti, 3 Ge and 2 Si, which end at 2.54 to 2.84 Å) and from 2.71 to 2.74 Å with Ge on Si's site (4 Ti, 3 Si and 2 Ge, which end at 2.59 to 2.87 Å).", "A learned potential (PET-OMat) gave DFT its first guesses, and found no other low minimum by pushing the atoms around this pair, leaving aside any in which it goes back. Also relaxed: Ge–Si (2.78 Å), at the same energy. Further pairs were relaxed only with that potential, which puts Si–Ti (2.59 Å), Ge–Ti (2.58 Å), Ge–Ti (2.79 Å) and 3 more higher, though it can misrank them.", "The remaining notes are on the crystal's structure and ground state.", "Another structure of this formula, one from Alexandria in space group Cmcm, lies 40 meV per atom below the crystal."]}, "run_times": {"this_property": ["The learned potential PET-OMat, relaxations of a supercell with an antisite pair (48 atoms, 8 defect positions): 30 s on 16 vCPUs (AMD EPYC).", "r²SCAN relaxation in a fixed cell, 3 runs (48 atoms, 3×3×3 k-mesh, 4 steps): 42 to 46 s each on 16 vCPUs (AMD EPYC), summing to 2.2 min.", "r²SCAN single point, 7 runs: from 12 s (6 atoms, 1,536 k-points) to 2.3 min (48 atoms, 192 k-points) on 16 vCPUs (AMD EPYC), summing to 8.8 min.", "r²SCAN single point (6 atoms, 216 k-points): 7 s on 4 vCPUs (AMD EPYC).", "Together these used 3.1 vCPU-hours.", "Its runs, timed or not, include those on the perfect crystal."]}}